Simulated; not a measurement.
{"formula": "Ti5Se4", "space_group": "I4/m", "property": "surface energy and work function", "of": {"face": "(1 0 0)", "termination": "Se, with Ti at 0.77 Å beneath it as cut"}, "method": {"name": "r²SCAN on a slab", "program": "dft", "known_error": "In our r²SCAN tests on four faces of Fe and Ni, work functions were 0.25 to 1.0 eV too low, and Fe's mean surface energy matched measurement; other magnets' are untested."}, "notes": ["The slab was started in the crystal's magnetic order, and no other was tried at the face.", "The surface stress is rough: in our test on one face of a metal, it went from 0.8 to 1.9 N/m with the mesh and the thickness.", "The moments are sizes, for each element's outermost atoms, however deep those lie. Each is within a sphere whose radius is about 0.4 of its atom's shortest bond, so a change in that bond at the face changes the value by that alone.", "The cut isn't flat, but goes round some atoms.", "The cut breaks 11.6 Ti–Se (2.59 to 2.62 Å) and 11.6 Ti–Ti (3.11 to 3.30 Å) bonds per nm², for the two new faces together.", "The slab is bare and stoichiometric. A learned potential (PET-OMat) chose its cut and starting positions, from which r²SCAN relaxed it. A reconstruction may have been missed, and no other thickness was tried."], "caution": "The crystal's structure or ground state is in some doubt; see the notes after the results.", "structure": {"cell": {"a": 9.728, "c": 3.509}, "sites": [["Ti", "2a", 0, 0, 0], ["Ti", "8h", 0.3064, 0.3759, 0], ["Se", "8h", 0.0605, 0.2703, 0]], "relaxed_in": "r²SCAN", "starting_structure": "a calculated one from the Materials Project", "slab": {"atoms": 54, "thickness_A": 14.4, "surface_cell": {"a": 7.02, "b": 9.85, "gamma": 89.8}}}, "values": {"surface_energy_J_per_m2": 0.7, "work_function_eV": 3.61, "tensile_surface_stress_averaged_over_directions_N_per_m": -0.3, "outer_atoms_move_out_from_slab_middle_A": {"Se": 0.09}, "moment_within_spheres_of_topmost_atoms_μB": {"Ti": 1.04}, "their_moment_within_spheres_in_the_crystal_μB": {"Ti": 0.63}}, "ground_state": {"method": "r²SCAN", "program": "dft", "energy_above_hull_meV_per_atom": 0, "magnetic_order": "antiferromagnetic", "kind_of_order_is_decided_in_this_method": false}, "notes_on_the_results": {"notes": ["The remaining notes are on the crystal's structure and ground state.", "The magnetic order is undecided, since the lowest states are too close to rank with confidence. Only some starts reach its moments, and DFT often gives such a metal moments that the real one lacks, so this one's may not be real.", "In its magnetic order, a distortion strains the crystal by up to 1.3% and shifts atoms by up to 0.05 Å, which is averaged out in the structure that is given."]}, "run_times": {"this_property": ["The learned potential PET-OMat, first guess at the structure, which DFT may not use (18 atoms): 7 s on 4 vCPUs (AMD EPYC).", "The learned potential PET-OMat, screening and relaxations of candidate slabs, 3 runs (at most 96 atoms): from 53 s (1 face) to 2.5 min (13 faces) on 16 vCPUs (Intel Xeon), summing to 4.5 min.", "r²SCAN relaxation in a fixed cell, 2 runs (spin-polarised, cell with vacuum, 4 steps): 7.1 min (36 atoms, 36 k-points) and 38 min (54 atoms, 24 k-points) on 16 vCPUs (AMD EPYC).", "r²SCAN relaxation in a fixed cell (72 atoms, 18 k-points, spin-polarised, cell with vacuum, 5 steps): 14 min on 32 vCPUs (AMD EPYC).", "r²SCAN single point, 4 runs (spin-polarised): from 3.1 min (18 atoms, 672 k-points) to 8.7 min (18 atoms, 704 k-points) on 16 vCPUs (AMD EPYC), summing to 24 min.", "r²SCAN single point, 2 runs (spin-polarised, cell with vacuum): 12 min (54 atoms, 48 k-points) and 40 min (72 atoms, 32 k-points) on 32 vCPUs (AMD EPYC).", "Together these used 55 vCPU-hours.", "These runs were for 3 cuts of its faces together."]}}